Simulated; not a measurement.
{"formula": "Nb3PdC", "space_group": "Cmcm", "property": "orbital make-up of the electronic states", "method": {"name": "r²SCAN, with Löwdin's projections of the states", "program": "our DFT code", "known_error": "In our tests on 61 crystals, our DFT code and VASP agreed within 0.05 eV on a centre and 1 point on a share nine times in ten, but another choice of orbitals often changes a share by 10 to 60% of itself, and typically moves a centre by 0.1 eV, or by 0.3 for an early metal's d and 0.7 for a metal's p."}, "notes": ["Our DFT code projects the states on free atoms' orbitals, made orthogonal by Löwdin's method, and our own script averages over energy, so counts and shares are approximate.", "A shell's centre is the mean energy of the middle 80% of its filled states, over all its element's atoms, and its marks are the means around their 10% and 90% points. Its count includes its share of the bonds, so a formally empty shell has one too.", "Energies are from the Fermi level, and states are counted down to −12 eV, or −17 for Nb 4d and C 2p. A shell may have gaps between its marks, so its centre is a mean and needn't be a level. Weight in a distant band can pull a mark far out, and the centre too.", "Densities of states are of both spins, and are converged to about 5%, except beside narrow peaks and in dips. Those at the Fermi level are averaged over about 0.1 eV, so beside a steep edge they take in its tail.", "The rest of the states lies in shells that aren't named, such as most elements' outer s, or in no orbital, as between the atoms. Most metals' empty p shells aren't projected on, so their neighbours' counts and shares take in part of that weight."], "structure": {"cell": {"a": 3.163, "b": 11.031, "c": 8.685}, "sites": [["Nb", "4c", 0, 0.0405, 0.25], ["Nb", "8f", 0, 0.372, 0.0477], ["Pd", "4c", 0, 0.7449, 0.25], ["C", "4a", 0, 0, 0]], "relaxed_in": "r²SCAN", "starting_structure": "a calculated one from the Alexandria database"}, "values": {"filled_shells": {"Nb 4d": {"electrons_per_atom": 4.1, "centre_eV": -2.65, "lower_mark_eV": -6.0, "upper_mark_eV": -0.4}, "Pd 4d": {"electrons_per_atom": 9.1, "centre_eV": -3.91, "lower_mark_eV": -4.8, "upper_mark_eV": -2.1}, "C 2p": {"electrons_per_atom": 3.2, "centre_eV": -4.39, "lower_mark_eV": -5.8, "upper_mark_eV": -2.4}}, "states_at_the_fermi_level_per_eV_per_atom": 0.75, "mean_states_per_eV_per_atom_in_ranges_from_the_fermi_level": {"−1.5 to 0 eV": 0.75, "−0.3 to 0 eV": 0.74, "0 to 0.3 eV": 0.71, "0 to 1.5 eV": 0.67}, "shares_at_the_fermi_level_percent": {"Nb 4d": 77, "Pd 4d": 10, "C 2p": 2, "the rest": 10}, "states_at_the_fermi_level_per_eV_per_atom_of_its_element": {"Nb 4d": 0.96, "Pd 4d": 0.39, "C 2p": 0.079}}, "ground_state": {"method": "r²SCAN", "program": "our DFT code", "energy_above_hull_meV_per_atom": 87, "magnetic_order": "none"}, "notes_on_the_results": {"notes": ["Within 1.5 eV of the Fermi level the density of states, per eV and atom and averaged over about 0.1 eV, is highest (0.85) at the lower end of that range. Within 1.5 eV of the Fermi level it is lowest (0.47) at +0.90 eV."]}, "run_times": {"this_property": ["Our DFT code, r²SCAN single point with density of states (10 atoms, 576 k-points, 3,872-point k-mesh for the density of states): 37 s on 16 vCPUs (AMD EPYC)."]}}